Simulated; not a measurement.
{"formula": "TaIrSi", "space_group": "F-43m", "property": "refractive index and optical absorption", "method": {"name": "r²SCAN by independent particles, moved to HSE06's gap, without excitons, local fields, phonons or spin–orbit coupling", "program": "dft", "known_error": "In our tests on 54 crystals with direct gaps over 1.2 eV, it missed the refractive index measured below the gap by 3% on average, while Abbe numbers were about a quarter too high, and absorption near the edge was often only half the measured."}, "notes": ["The onsets share the error of HSE06's gap. In our tests on nine compounds of Pd, Pt or Ir without moments, none an oxide, fluoride or chloride, HSE06 missed the measured gap by 0.3 eV on average, either way.", "The remaining notes are on the crystal's structure and ground state.", "In an intermetallic compound, boride, carbide or silicide of a transition metal, the gap in r²SCAN can be too wide as well as too narrow."], "caution": "Some of these results are doubtful; see the notes after them.", "values": {"refractive_index_at_long_wavelengths": 3.81, "electronic_permittivity": 14.5, "refractive_index_at_589_nm": 4.44, "abbe_number": null, "onset_of_direct_absorption_at_1_per_μm_eV": 2.25, "onset_above_band_gap_eV": 0.79, "onset_of_direct_absorption_at_10_per_μm_eV": 2.58, "direct_absorption_at_589_nm_per_μm": 0, "efficiency_of_an_ideal_solar_cell_0.5_μm_thick_by_direct_absorption_percent": 10.0}, "structure": {"cell": {"a": 5.917}, "sites": [["Ta", "4a", 0, 0, 0], ["Ir", "4c", 0.25, 0.25, 0.25], ["Si", "4b", 0.5, 0.5, 0.5]], "relaxed_in": "r²SCAN", "starting_structure": "a calculated one from the Alexandria database"}, "ground_state": {"method": "r²SCAN", "program": "dft", "energy_above_hull_meV_per_atom": 45, "magnetic_order": "none"}, "notes_on_the_results": {"notes": ["Every transition is moved up by 0.51 eV, which makes the least direct gap 2.24 eV, as in HSE06. The band gap in HSE06 is 1.46 eV, and without phonons nothing is absorbed between the two.", "The transition across r²SCAN's least direct gap, at X, is allowed: its Kane energy 2|p|²/m is 2.99 eV, as a mean over polarisations. That is summed over the 2 transitions within about 0.03 eV of the lowest.", "Up to 9 eV, the mean ε₂, smoothed by 0.1 eV, has peaks of 26 at 3.7 eV and 22 at 6.2 eV.", "The index rises by 0.7052 from 656 to 486 nm, for an Abbe number of 4.9, which doesn't count, since the crystal absorbs at or near those wavelengths.", "Sunlight (AM1.5G) offers 30.5 mA/cm² above the band gap of 1.46 eV, of which a film 500 nm thick on a mirror, with no reflection at its front, absorbs 9.6 by direct transitions. With only the radiative loss of a perfect absorber with that gap, a film's efficiency would be 10.0%. With so indirect a gap a real film also absorbs with a phonon's help, as silicon does, and could be far more efficient.", "The remaining notes are on the crystal's structure and ground state.", "The crystal lies 45 meV per atom above another structure of this formula, a measured one (COD 7222613) in space group Pnma."]}, "run_times": {"this_property": ["HSE06 single point with band energies (3 atoms, 7×7×7 k-mesh, bands at 3 k-points): 11 s on 16 vCPUs (AMD EPYC).", "r²SCAN single point with independent-particle optics (3 atoms, 7×7×7 k-mesh, 39 bands, k·p interpolation between the k-points): 20 s on 4 vCPUs (Intel Xeon).", "r²SCAN single point with independent-particle optics (3 atoms, 7×7×7 k-mesh, 1 k-point for the optics, 16 empty bands): 7 s on 4 vCPUs (Intel Xeon).", "Together these used 4.7 vCPU-minutes."]}}